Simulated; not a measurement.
{"formula": "Cu2MnO5", "space_group": "P-1", "property": "magnetic ground state among collinear orders", "method": {"name": "r²SCAN+U (U = 1.7 eV on Mn)", "program": "dft", "known_error": "On oxides and halides with a U in our tests, it told rightly whether a magnet has a net moment or is an antiferromagnet in 158 of 184, missed measured ordered moments by 0.3 μB on average, and gave an order to 10 of 11 that really have none. Its competing phases and elements may have used one too. Put on one zero, their energies agreed within 0.13 meV per atom in nine of ten, but about one magnetic run in fifty ended in another state."}, "notes": ["The moments are spins alone, and a site's is that within a sphere whose radius is about 0.4 of its atom's shortest bond.", "A label such as Cu2 counts that element's sites, in the structure's order.", "r²SCAN binds monovalent Cu in oxides too weakly against divalent Cu and the metal, by about 0.1 eV for each Cu atom in our test against measurement. So it makes Cu₂O unstable against CuO and Cu, though the real one is stable."], "caution": "Some of these results are doubtful; see the notes after them.", "values": {"magnetic_order": "antiferromagnetic", "kind_of_order_is_decided_in_this_method": true, "net_moment_μB_per_formula_unit": 0.0, "site_moments_μB": {"Cu2": [0.16, -0.16], "Cu1": [0.83, -0.83], "Cu3": [0.64, -0.64], "Mn": [1.48, -1.48], "O1": [0.28, -0.28], "O3": [0.11, -0.11], "O5": [0.07, -0.07], "O4": [0.15, -0.15]}, "list_of_orders": [{"order": "the ground state's order (spins opposed in none of the Cu1–Cu3 pairs at 2.90 Å, none of the Cu3–Cu3 pairs at 2.98 Å, all of the Cu3–Mn pairs at 3.22 Å, none at 3.40 Å and all of the Cu1–Mn pairs at 3.48 Å)", "energy_meV_per_magnetic_atom": -32}, {"order": "spins opposed in none of the Cu1–Cu3 pairs at 2.90 Å, none of the Cu3–Cu3 pairs at 2.98 Å, all of the Cu3–Mn pairs at 3.22 Å, all at 3.40 Å and all of the Cu1–Mn pairs at 3.48 Å", "energy_meV_per_magnetic_atom": -13.6}, {"order": "spins opposed in none of the Cu1–Cu3 pairs at 2.90 Å, all of the Cu3–Cu3 pairs at 2.98 Å, none of the Cu3–Mn pairs at 3.22 Å, none at 3.40 Å and all of the Cu1–Mn pairs at 3.48 Å", "energy_meV_per_magnetic_atom": -10.4}, {"order": "spins opposed in all of the Cu1–Cu3 pairs at 2.90 Å, none of the Cu3–Cu3 pairs at 2.98 Å, none of the Cu3–Mn pairs at 3.22 Å, none at 3.40 Å and all of the Cu1–Mn pairs at 3.48 Å", "energy_meV_per_magnetic_atom": 0}]}, "structure": {"cell": {"a": 5.464, "b": 5.787, "c": 7.298, "alpha": 106.73, "beta": 98.7, "gamma": 111.32}, "sites": [["Cu", "1a", 0, 0, 0], ["Cu", "1e", 0.5, 0.5, 0], ["Cu", "2i", 0.054, 0.6689, 0.2152], ["Mn", "2i", 0.3801, 0.8069, 0.7009], ["O", "2i", 0.159, 0.3813, 0.0438], ["O", "2i", 0.2522, 0.6929, 0.4582], ["O", "2i", 0.2618, 0.0072, 0.8295], ["O", "2i", 0.2705, 0.0238, 0.2282], ["O", "2i", 0.3156, 0.5371, 0.7785]], "relaxed_in": "r²SCAN+U (U = 1.7 eV on Mn)", "starting_structure": "a calculated one from the Open Quantum Materials Database"}, "ground_state": {"method": "r²SCAN+U", "program": "dft", "energy_above_hull_meV_per_atom": 171}, "notes_on_the_results": {"notes": ["By their coarse meshes of k-points, the list's energies can be several meV off.", "The crystal's relaxation began in space group C2/m with 16 atoms in the primitive cell, and didn't keep that symmetry.", "Spins are parallel out to 3.02 Å, and opposed in all of the Cu3–Mn pairs at 3.20 Å and in all at 3.27 Å. That leaves out the Cu atoms with smaller moments. The pairs that O bridges at over 140° are Cu–O–Mn at 3.44 Å (156°), all parallel.", "This is the lowest state found from 45 collinear starts. The list's distances and energies, per magnetic atom, are from rougher runs with fewer k-points, on the structure relaxed from parallel spins. With the two compared states relaxed and with the full k-points, this state lies 38 meV per magnetic atom below the state that parallel spins led to. Some spins of a parallel start turned over by themselves, so there is no relaxed parallel state to compare with. The list leaves out further states, from −8.8 up. The atoms that count as magnetic here are 3/4 of the Cu and all of the Mn.", "The electrons with a U may settle in several states, and this is the lowest that a search found in this cell.", "The crystal has moments on Cu, which has no U, and in our tests on such compounds the gap in r²SCAN+U was typically a third of HSE06's."]}}